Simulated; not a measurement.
{"material": "amorphous SiO₂/largely crystalline HfO₂ with an oxide layer of 50% Tb and 50% Ti", "family": "dipole layers between amorphous silica and largely crystalline hafnia", "design": {"dopant": "Tb", "codopant": "Ti", "share": 50}, "added_cations_1e14_per_cm2": {"Tb": 3.63, "Ti": 3.63}, "method": "Learned potentials made this structure. NEP89 quenched the two films, and PET-MAD relaxed them, and then, with every mass set to 25 u, melted the middle of the stack at 5000 K, held it at 3200 K for 4.5 ps, cooled it to 1400 K in 9 ps and then to 100 K, and relaxed it. r²SCAN in our DFT code at 500 eV (PAW, Γ point, dipole correction) then relaxed it for up to 12 steps, towards 0.12 eV/Å. Atoms tagged 0 stayed where the potentials put them, and those tagged 2 moved as one body. The undoped stacks' and crystalline oxides' values were calculated beforehand in our DFT code, with the same PAW files. A threshold shift is the vacuum step of a blank, which is the same stack with a layer of HfO₂, less this stack's. The learned potential is poor for open 4f shells, so it melted Y in place of Tb, and only the DFT relaxation tells the two apart. There Tb is trivalent, with its 4f electrons held in the core, so their levels are left out of the gap.", "check_against_measurements": "This method missed its check: for six elements, differences between mean shifts were 0.32 V off, where 0.25 was allowed and predicting no change gives 0.44. That supports a large change's direction, and not its size. The other quantities are unchecked. No measured shift was compared for Tb. Measured with Ti alone, in other stacks: about +0.25 V for 1 nm of its oxide (Maeng et al., Applied Physics Letters 96, 082905, 2010).", "limits": "There is no silicon channel, gate metal or fixed charge, and the layer was put at the interface by hand. The potentials have no explicit long-range electrostatics. PET-MAD's energies favour large dipoles more than r²SCAN's do, so it probably exaggerates differences between layers. The slab's free faces can set its gap. The melt's height is fixed by an assumed volume for each oxide, which the added thickness mostly repeats.", "note": "This is one small glass. Its step scatters from glass to glass by 0.6 to 1.2 V, depending on the layer, so only the mean of many is a prediction. A state's shares are as our DFT code divides it among the atoms, and another division would give other shares.", "caution": "Some of these results are doubtful; see the notes after them.", "zero_of_the_shifts": "The blank only adds HfO₂ to HfO₂, which should shift nothing, yet its vacuum step lies 0.26 ± 0.05 V from that of the stack with no layer, for an unknown cause. So the zero of these shifts is unsure by about that much, and those from the blank were mostly more negative than the measured ones. This layer's mean shift is negative from the blank and positive from the stack with no layer, so the calculation doesn't show which way it moves a threshold.", "threshold_shift_of_all_cells_V": {"mean": -0.234, "standard_error": 0.068, "cells": 128, "mean_from_the_stack_with_no_layer": 0.031}, "r2SCAN": {"vacuum_step_hafnia_less_silica_eV": -1.225, "slab_gap_eV": 3.714, "highest_filled_state_shares": {"O": 0.95, "Si": 0.0, "Hf": 0.04, "Tb": 0.0, "Ti": 0.0}, "lowest_empty_state_shares": {"O": 0.2, "Si": 0.01, "Hf": 0.02, "Tb": 0.0, "Ti": 0.76}, "threshold_shift_V": -0.383, "largest_force_left_eV_per_angstrom": 0.117, "dopants": {"Tb": {"effective_coordination_number": 4.96, "oxygen_bond_angstrom": 2.278, "share_of_its_oxygens_on_Si": 0.37, "share_of_its_oxygens_on_Hf": 0.68}, "Ti": {"effective_coordination_number": 4.52, "oxygen_bond_angstrom": 1.872, "share_of_its_oxygens_on_Si": 0.47, "share_of_its_oxygens_on_Hf": 0.4}}, "Si_O_Si_bridges": 38, "oxygens_on_one_Si": 20, "O_O_bonds": 0}, "structure_from_the_learned_potentials": {"cell_angstrom": [10.5, 10.5, 29.0], "elements": "O O O Si O Si O Si O O O Si Si O Si O Si O O Si O O O Si Si O O O Si Si O Si O Si O Si O Si O Si O O Si O Si O O O O Si O O O O O O O O O O Si O Si O Si O O O O O Si O Hf Hf O Hf O O O O O O Hf O Hf Hf O Hf O Hf O O O O O Hf Hf Hf O O Hf O Hf O O O O Hf Hf O O O Hf O O O Hf O O Hf O O O Hf O O O O O O Hf O Hf O O O Hf O O Hf O O Hf O O O Tb O O O O Ti O Ti O Tb O Tb O O O Ti Tb Ti O O", "tags": "1110100110100011111010010000001110010101011001001011010100111100100011102221121221221211112211121112121211212121221211222122212121112122121212211111111111111111111111", "positions_angstrom": [[2.621, 5.847, 9.94], [5.593, 6.162, 16.713], [4.856, 0.123, 9.804], [3.048, 6.274, 8.446], [5.603, 5.576, 9.795], [3.704, 4.766, 5.98], [3.866, 1.414, 7.491], [6.31, 2.191, 16.435], [3.579, 2.031, 10.975], [5.513, 8.206, 5.366], [7.136, 8.827, 12.46], [8.765, 9.824, 6.298], [5.03, 0.634, 8.308], [2.208, 0.648, 5.542], [3.655, 0.438, 10.855], [7.672, 1.654, 12.342], [5.615, 7.086, 9.001], [0.052, 9.433, 9.698], [8.395, 1.343, 9.803], [8.962, 6.721, 6.49], [10.094, 6.251, 13.381], [8.94, 5.704, 7.769], [10.147, 10.12, 5.454], [3.197, 8.105, 17.483], [7.987, 1.631, 8.285], [7.657, 6.452, 5.519], [0.04, 3.918, 8.927], [5.44, 9.821, 7.416], [5.764, 9.775, 5.809], [8.961, 4.293, 8.566], [1.947, 3.991, 15.185], [7.414, 7.804, 11.291], [0.866, 1.517, 9.163], [3.611, 1.467, 5.89], [2.461, 5.691, 5.378], [2.698, 5.176, 14.335], [8.666, 0.412, 7.488], [8.868, 1.286, 11.338], [1.766, 6.825, 7.624], [1.156, 10.41, 9.078], [6.324, 6.992, 7.563], [8.044, 4.463, 9.913], [5.526, 4.937, 15.694], [6.371, 1.542, 8.358], [6.106, 6.777, 5.958], [8.964, 7.869, 10.822], [8.414, 3.063, 7.636], [5.112, 5.533, 5.554], [0.696, 8.185, 12.046], [1.471, 6.856, 6.015], [6.425, 8.028, 10.011], [9.487, 10.36, 11.79], [4.819, 0.511, 5.214], [1.807, 6.391, 14.914], [8.879, 8.308, 6.895], [7.243, 6.236, 11.748], [3.632, 4.993, 7.601], [3.628, 3.132, 5.568], [1.551, 3.753, 10.9], [5.485, 0.86, 16.91], [10.099, 8.999, 11.169], [0.281, 6.002, 18.59], [1.202, 9.896, 5.96], [1.726, 8.403, 5.481], [6.794, 4.991, 10.819], [1.096, 9.805, 7.565], [4.09, 7.516, 8.644], [7.354, 10.024, 5.482], [10.044, 2.404, 11.294], [6.038, 3.918, 11.775], [0.546, 2.824, 10.083], [10.402, 6.494, 5.748], [4.114, 9.35, 23.352], [9.371, 9.345, 23.364], [5.261, 0.597, 23.786], [3.034, 9.83, 19.77], [2.494, 6.618, 17.503], [0.335, 2.345, 21.968], [0.885, 3.649, 17.481], [5.586, 5.849, 21.967], [5.257, 4.1, 23.781], [4.373, 5.269, 19.264], [4.11, 5.846, 23.351], [8.117, 2.345, 21.781], [3.748, 9.987, 14.245], [1.452, 0.597, 22.25], [7.285, 0.563, 20.056], [9.082, 5.73, 19.822], [6.909, 2.083, 14.932], [8.04, 2.405, 19.546], [0.338, 9.347, 21.969], [8.112, 5.848, 21.78], [5.693, 9.394, 14.636], [6.509, 3.6, 20.091], [2.767, 2.171, 18.234], [1.447, 7.596, 22.246], [0.726, 5.444, 16.535], [2.234, 2.24, 16.258], [6.707, 7.615, 20.24], [2.821, 0.602, 23.725], [0.257, 8.122, 18.354], [0.014, 7.591, 23.779], [2.532, 5.927, 19.551], [5.257, 7.597, 23.783], [4.061, 8.0, 18.896], [4.433, 0.592, 19.851], [8.075, 0.597, 23.743], [5.857, 6.597, 18.64], [4.112, 2.346, 23.354], [1.541, 0.636, 20.13], [2.86, 5.843, 21.763], [9.392, 7.76, 19.885], [1.448, 4.095, 22.247], [2.866, 9.358, 21.764], [9.328, 9.507, 18.128], [5.592, 9.35, 21.972], [0.868, 2.536, 19.165], [7.641, 5.699, 18.587], [2.817, 4.098, 23.72], [9.369, 2.342, 23.364], [0.332, 5.844, 21.964], [4.064, 8.783, 16.336], [8.072, 7.598, 23.737], [6.702, 4.098, 22.263], [0.014, 4.094, 23.782], [9.465, 5.031, 15.785], [2.864, 2.345, 21.763], [9.591, 3.776, 19.883], [2.818, 7.599, 23.715], [9.738, 1.518, 18.719], [7.863, 9.161, 19.548], [0.113, 7.548, 16.417], [9.366, 5.843, 23.363], [3.429, 1.232, 15.03], [8.071, 4.096, 23.737], [8.121, 9.355, 21.781], [0.443, 8.027, 14.329], [0.018, 0.594, 23.784], [0.696, 1.166, 16.092], [6.706, 0.598, 22.267], [1.666, 7.705, 20.113], [5.591, 2.347, 21.973], [6.702, 7.598, 22.264], [1.854, 4.112, 20.139], [3.844, 10.246, 12.294], [7.558, 2.256, 17.495], [0.891, 5.896, 11.548], [5.332, 3.509, 16.545], [7.806, 7.202, 14.675], [2.642, 5.208, 12.718], [4.249, 5.129, 14.718], [8.606, 5.547, 14.318], [6.533, 8.62, 18.005], [7.65, 8.916, 14.264], [9.454, 9.319, 14.279], [4.324, 2.731, 19.808], [2.437, 10.218, 10.023], [3.706, 4.102, 11.021], [8.609, 3.998, 13.172], [6.751, 4.706, 14.654], [7.631, 9.915, 15.975], [5.924, 9.627, 16.531], [9.246, 0.721, 16.708], [7.135, 3.104, 13.338], [2.037, 9.209, 17.956], [2.038, 9.096, 14.39]]}, "structure_after_r2SCAN": {"cell_angstrom": [10.5, 10.5, 29.0], "elements": "O O O Si O Si O Si O O O Si Si O Si O Si O O Si O O O Si Si O O O Si Si O Si O Si O Si O Si O Si O O Si O Si O O O O Si O O O O O O O O O O Si O Si O Si O O O O O Si O Hf Hf O Hf O O O O O O Hf O Hf Hf O Hf O Hf O O O O O Hf Hf Hf O O Hf O Hf O O O O Hf Hf O O O Hf O O O Hf O O Hf O O O Hf O O O O O O Hf O Hf O O O Hf O O Hf O O Hf O O O Tb O O O O Ti O Ti O Tb O Tb O O O Ti Tb Ti O O", "tags": "1110100110100011111010010000001110010101011001001011010100111100100011102221121221221211112211121112121211212121221211222122212121112122121212211111111111111111111111", "positions_angstrom": [[2.624, 5.849, 9.931], [5.656, 6.252, 16.599], [4.857, 0.091, 9.788], [3.048, 6.274, 8.446], [5.616, 5.6, 9.782], [3.704, 4.766, 5.98], [3.866, 1.414, 7.491], [6.357, 2.282, 16.361], [3.608, 2.02, 10.935], [5.513, 8.206, 5.366], [7.18, 8.884, 12.412], [8.765, 9.824, 6.298], [5.03, 0.634, 8.308], [2.208, 0.648, 5.542], [3.664, 0.426, 10.839], [7.704, 1.674, 12.326], [5.62, 7.109, 8.995], [0.053, 9.422, 9.668], [8.406, 1.36, 9.797], [8.962, 6.721, 6.49], [10.12, 6.299, 13.326], [8.94, 5.704, 7.769], [10.147, 10.12, 5.454], [3.226, 8.158, 17.374], [7.987, 1.631, 8.285], [7.657, 6.452, 5.519], [0.04, 3.918, 8.927], [5.44, 9.821, 7.416], [5.764, 9.775, 5.809], [8.961, 4.293, 8.566], [2.024, 4.085, 15.111], [7.437, 7.835, 11.262], [0.873, 1.516, 9.142], [3.611, 1.467, 5.89], [2.461, 5.691, 5.378], [2.743, 5.276, 14.258], [8.666, 0.412, 7.488], [8.894, 1.3, 11.323], [1.766, 6.825, 7.624], [1.161, 10.408, 9.071], [6.324, 6.992, 7.563], [8.059, 4.483, 9.917], [5.569, 5.03, 15.583], [6.371, 1.542, 8.358], [6.106, 6.777, 5.958], [8.996, 7.858, 10.819], [8.414, 3.063, 7.636], [5.112, 5.533, 5.554], [0.725, 8.227, 12.028], [1.471, 6.856, 6.015], [6.458, 8.057, 9.976], [9.513, 10.374, 11.76], [4.819, 0.511, 5.214], [1.844, 6.489, 14.814], [8.879, 8.308, 6.895], [7.238, 6.276, 11.735], [3.632, 4.993, 7.601], [3.628, 3.132, 5.568], [1.578, 3.744, 10.871], [5.515, 0.963, 16.837], [10.116, 9.01, 11.144], [0.328, 6.047, 18.481], [1.202, 9.896, 5.96], [1.726, 8.403, 5.481], [6.807, 5.027, 10.805], [1.096, 9.805, 7.565], [4.09, 7.516, 8.644], [7.354, 10.024, 5.482], [10.074, 2.407, 11.283], [6.07, 3.938, 11.748], [0.565, 2.82, 10.066], [10.402, 6.494, 5.748], [4.162, 9.386, 23.236], [9.419, 9.381, 23.248], [5.309, 0.633, 23.67], [3.089, 9.865, 19.661], [2.535, 6.668, 17.384], [0.383, 2.381, 21.852], [0.968, 3.713, 17.387], [5.634, 5.885, 21.851], [5.305, 4.136, 23.665], [4.411, 5.335, 19.141], [4.158, 5.882, 23.236], [8.165, 2.381, 21.665], [3.763, 10.044, 14.216], [1.5, 0.633, 22.134], [7.344, 0.61, 19.938], [9.132, 5.776, 19.714], [7.013, 2.151, 14.888], [8.099, 2.464, 19.456], [0.386, 9.383, 21.853], [8.16, 5.885, 21.664], [5.732, 9.468, 14.566], [6.57, 3.673, 19.993], [2.835, 2.206, 18.128], [1.495, 7.632, 22.13], [0.767, 5.498, 16.434], [2.312, 2.316, 16.162], [6.744, 7.665, 20.126], [2.869, 0.638, 23.609], [0.289, 8.178, 18.244], [0.062, 7.627, 23.663], [2.564, 5.961, 19.433], [5.304, 7.633, 23.667], [4.103, 8.063, 18.775], [4.483, 0.619, 19.775], [8.123, 0.633, 23.627], [5.911, 6.643, 18.536], [4.159, 2.382, 23.238], [1.589, 0.674, 20.015], [2.908, 5.88, 21.647], [9.422, 7.8, 19.765], [1.496, 4.131, 22.131], [2.914, 9.394, 21.648], [9.376, 9.584, 18.027], [5.64, 9.386, 21.856], [0.922, 2.576, 19.048], [7.692, 5.744, 18.483], [2.865, 4.134, 23.604], [9.417, 2.379, 23.248], [0.38, 5.88, 21.848], [4.087, 8.868, 16.235], [8.12, 7.634, 23.621], [6.75, 4.134, 22.147], [0.062, 4.13, 23.666], [9.506, 5.054, 15.698], [2.912, 2.381, 21.647], [9.651, 3.824, 19.795], [2.866, 7.635, 23.599], [9.781, 1.587, 18.604], [7.912, 9.214, 19.432], [0.123, 7.587, 16.325], [9.414, 5.879, 23.247], [3.5, 1.336, 14.904], [8.119, 4.132, 23.621], [8.169, 9.391, 21.666], [0.462, 8.114, 14.262], [0.066, 0.63, 23.668], [0.783, 1.238, 16.016], [6.754, 0.634, 22.151], [1.71, 7.741, 20.0], [5.639, 2.383, 21.857], [6.749, 7.634, 22.148], [1.914, 4.141, 20.029], [3.862, 10.224, 12.265], [7.591, 2.358, 17.428], [0.881, 5.896, 11.485], [5.367, 3.598, 16.42], [7.849, 7.266, 14.626], [2.643, 5.256, 12.648], [4.301, 5.26, 14.604], [8.646, 5.61, 14.248], [6.573, 8.685, 17.902], [7.674, 8.982, 14.22], [9.477, 9.414, 14.267], [4.365, 2.779, 19.71], [2.432, 10.212, 10.024], [3.732, 4.108, 11.006], [8.657, 4.059, 13.079], [6.793, 4.778, 14.55], [7.642, 10.003, 15.906], [5.946, 9.714, 16.463], [9.296, 0.806, 16.58], [7.192, 3.154, 13.282], [2.064, 9.256, 17.845], [2.02, 9.218, 14.387]]}, "notes_on_the_results": {"known_limit": "Where our DFT code holds a lanthanide's 4f shell in the core, it uses pslibrary's PAW files with an added f projector. That projector was set by agreement with VASP, so a repeat in VASP isn't wholly independent. "}, "run_times": ["melt and quench of 2 cells with the learned potential PET-MAD, 64 runs (166 atoms): 2,041 to 7,983 s each on 4 vCPUs (AMD EPYC, Intel Xeon).", "r²SCAN relaxation in our DFT code, 128 runs (166 atoms): 125 to 1,268 s each on 16 vCPUs (AMD EPYC, Intel Xeon).", "HSE06 single point in our DFT code, 4 runs (166 atoms): 578 to 921 s each on 16 vCPUs (AMD EPYC, Intel Xeon)."]}